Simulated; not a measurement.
{"material": "I4/mmm KrF₂(112) on Pnma LaInO₃(100)", "family": "junctions of semiconductors and insulators", "design": {"substrate": "LaInO3", "film": "KrF2", "fit": 1}, "method": "One abrupt interface between two stoichiometric slabs in vacuum, at 0 K, with the film strained to the substrate. Indices are on the axes of each space group's standard setting. Each crystal was relaxed beforehand in r²SCAN+rVV10 in VASP. The learned potential PET-MAD ranked its faces and endings, and with D3 chose the arrangement, and but for magnetic metals and some other magnets set the film's thinning and inner displacements and each slab's far face, which DFT holds as they are. r²SCAN+rVV10 in our DFT code (PAW, 480 eV, dipole correction) relaxed up to 6 Å on each side of the interface, and the same atoms of each slab alone, for up to three pairs of endings. The values are those of the pair with the highest work of separation less the cost of its two cuts, which is the potential's less what the bare slabs gain in DFT. Band edges are those of the unstrained bulk crystals in HSE06, plus any spin–orbit shift from r²SCAN in VASP, lined up by the atoms' potentials in each slab's middle, and followed to the interface along any field there.", "check_against_measurements": {"summary": "The valence offsets were compared with published measurements on 103 pairs, whatever face was measured, and the conduction offsets on 40, many of them derived from measured gaps. They were 0.91 and 0.93 eV off (root mean square). Half of the valence offsets were within 0.38 eV, but 19 missed by over 1 eV, and the worst by 3.9 eV. Sorted afterwards, those with a face that is said to be made neutral by a partly filled plane, or with a warning of a field, did no better than predicting no change, and those with a gap of over 6 eV were about 1.2 eV off. The work and the dipole are unchecked. About a fifth of the library was added after this comparison: most of its magnets, ordered alloys and semimetals, every crystal of over 24 atoms, and those with Pr, Nd or a noble gas.", "properties": {"valence offset": {"bar": "missed, with a mean error in a change of 0.92 eV, against a bar of 0.35 and 1.76 for predicting no change", "least_change_taken_as_resolved": "0.95 eV"}, "conduction offset": {"bar": "missed, with a mean error in a change of 0.70 eV, against a bar of 0.35 and 1.42 for predicting no change", "least_change_taken_as_resolved": "0.95 eV"}}}, "known_limit": "Our DFT code often warns that a k-mesh, which is shifted off Γ, lacks the crystal's symmetry. For 107 bulk crystals with that warning, the HSE06 gaps were within 0.1 eV of VASP's. Its effect on the slabs is untested.", "warnings": ["Nothing tests how far the two crystals would react in time, or whether this interface could be grown. Other faces, endings or oxygen contents can give very different values."], "caution": "Some of these results are doubtful; see the notes after them.", "substrate": {"formula": "LaInO3", "space_group": "Pnma", "lattice_lengths_A": [5.941, 8.227, 5.723], "face": "(100)", "cells_in_the_ending": 1, "outer_planes_before_relaxing": "O₂, LaO at 0.9 Å, In₂O at 1.3 Å, La at 1.5 Å", "on_the_relaxed_bare_face": "each element's outermost atom lies at a depth of 0.0 Å for O, 0.7 Å for La and 0.9 Å for In", "hse06_gap_eV": 4.35, "r2scan_rvv10_gap_without_spin_orbit_coupling_eV": 3.51, "spin_orbit_coupling_included": true, "bare_ionisation_energy_eV": 6.87, "bare_electron_affinity_eV": 2.52}, "film": {"formula": "KrF2", "space_group": "I4/mmm", "lattice_lengths_A": [4.014, 4.014, 6.481], "face": "(112)", "cells_in_the_ending": 1, "outer_planes_before_relaxing": "F, Kr at 1.3 Å, F at 2.1 Å, F at 2.5 Å", "on_the_relaxed_bare_face": "each element's outermost atom lies at a depth of 0.0 Å for F and 1.3 Å for Kr", "note": "The lattice lengths are the unstrained crystal's, and the bare levels the strained film's.", "hse06_gap_eV": 4.64, "r2scan_rvv10_gap_without_spin_orbit_coupling_eV": 3.28, "spin_orbit_coupling_included": true, "bare_ionisation_energy_eV": 10.39, "bare_electron_affinity_eV": 5.75}, "fit": "2 cells of KrF₂(112) on 1 of LaInO₃(100), with [1-10] along [001], in 47.1 Å² and 124 atoms; the film is strained by +0.8% and −4.5% in the plane and +4.2% along its normal", "values": {"valence_offset_eV": -1.55, "conduction_offset_eV": -1.26, "work_of_separation_J_per_m2": 1.97, "shortest_distance_across_A": 1.96, "interface_dipole_eV": 1.98, "alignment": "staggered (type II), with the lower conduction edge in KrF₂ and the higher valence edge in LaInO₃"}, "standard_errors": {}, "definitions": {"valence_offset_eV": "The film's valence edge less the substrate's.", "conduction_offset_eV": "The film's conduction edge less the substrate's.", "work_of_separation_J_per_m2": "The energy to part the interface into two relaxed slabs, with the film still strained.", "shortest_distance_across_A": "The shortest distance between an atom of the substrate and one of the film.", "interface_dipole_eV": "How far joining raises the film's levels against the substrate's, from where a common vacuum level puts them."}, "search": ["the learned potential PET-MAD, with D3's dispersion, relaxed 32 placings, and has a work of separation of 2.26 J/m² for this one", "LaInO₃ ends, before relaxing and in one cell of its face, in O₂, LaO at 0.9 Å, In₂O at 1.3 Å, La at 1.5 Å", "KrF₂ ends, before relaxing and in one cell of its face, in F, Kr at 1.3 Å, F at 2.1 Å, F at 2.5 Å"], "other_endings": [], "bonding": "shortest distance across 1.96 Å (Kr–O, the film's atom first); contacts within 1.17 times their covalent radii and 0.7 Å of both atoms' shortest: Kr–O 2.1 per nm² at 1.96 Å, F–In 4.2 per nm² at 2.16–2.20 Å, F–La 12.7 per nm² at 2.17–2.66 Å", "structure": {"cell_A": [[5.723, 0.0, 0.0], [0.0, 8.227, 0.0], [0.0, 0.0, 56.0]], "symbols": "O O La O In In O La O O O O La O In In O La O O O O La O In In O La O O O O La O In In O La O O O O La O In In O La O O O O La O In In O La O O O O La O In In O La O O F Kr F F Kr F F Kr F F Kr F F Kr F F Kr F F Kr F F Kr F F Kr F F Kr F F Kr F F Kr F F Kr F F Kr F F Kr F F Kr F F Kr F F Kr F", "substrate_atoms": 70, "positions_from_the_learned_potential_A": [[3.78, 3.97, 6.8], [3.78, 0.14, 6.81], [3.01, 6.17, 7.46], [0.65, 2.06, 7.4], [5.64, 0.11, 7.75], [5.64, 4.0, 7.75], [5.31, 6.17, 7.84], [2.93, 2.06, 7.87], [1.69, 4.6, 8.81], [1.69, 7.74, 8.81], [4.66, 3.68, 9.6], [4.66, 0.43, 9.6], [0.12, 6.17, 10.29], [2.22, 2.06, 10.33], [2.84, 0.02, 10.63], [2.84, 4.09, 10.63], [3.46, 6.17, 10.8], [5.64, 2.06, 11.01], [1.12, 4.61, 11.83], [1.12, 7.73, 11.83], [3.98, 3.62, 12.44], [3.98, 0.5, 12.44], [2.77, 6.17, 13.3], [0.65, 2.06, 13.35], [0.0, 0.0, 13.62], [0.0, 4.11, 13.62], [5.07, 6.17, 13.89], [2.95, 2.06, 13.94], [1.74, 4.61, 14.8], [1.74, 7.73, 14.8], [4.6, 3.62, 15.41], [4.6, 0.5, 15.41], [0.09, 6.17, 16.27], [2.21, 2.06, 16.32], [2.86, 0.0, 16.59], [2.86, 4.11, 16.59], [3.52, 6.17, 16.86], [5.63, 2.06, 16.91], [1.12, 4.61, 17.77], [1.12, 7.73, 17.77], [3.98, 3.62, 18.38], [3.98, 0.5, 18.38], [2.77, 6.17, 19.25], [0.65, 2.06, 19.29], [0.0, 0.0, 19.56], [0.0, 4.11, 19.56], [5.07, 6.17, 19.83], [2.95, 2.06, 19.88], [1.74, 4.61, 20.74], [1.74, 7.73, 20.74], [4.54, 3.61, 21.25], [4.52, 0.56, 21.26], [0.06, 6.15, 22.23], [2.25, 2.07, 22.19], [2.84, 8.2, 22.61], [2.87, 4.16, 22.62], [3.51, 6.17, 22.55], [5.64, 2.07, 22.84], [0.97, 4.41, 23.47], [0.95, 7.88, 23.55], [4.08, 3.53, 24.24], [4.0, 0.66, 24.24], [3.29, 6.06, 27.18], [0.69, 2.04, 25.27], [5.68, 8.15, 25.35], [0.13, 4.25, 25.38], [4.98, 6.15, 25.6], [2.96, 2.23, 25.88], [1.92, 4.43, 26.47], [1.56, 8.02, 26.88], [2.04, 3.15, 49.2], [2.02, 1.82, 47.84], [4.89, 0.89, 46.89], [2.01, 0.49, 46.48], [4.89, 3.74, 45.44], [2.07, 2.73, 44.49], [4.89, 2.47, 44.03], [1.99, 1.48, 43.05], [4.98, 0.57, 42.12], [1.9, 0.24, 41.61], [4.87, 3.35, 40.75], [2.12, 2.35, 39.89], [4.76, 2.02, 39.38], [2.01, 1.02, 38.52], [4.98, 0.02, 37.67], [1.9, 3.81, 37.16], [4.87, 2.81, 36.3], [2.12, 1.81, 35.44], [4.76, 1.48, 34.93], [2.19, 0.7, 33.87], [4.34, 2.6, 32.3], [1.51, 3.78, 32.37], [3.73, 2.42, 30.51], [0.47, 0.95, 30.45], [3.21, 2.18, 28.59], [0.94, 0.37, 28.56], [4.47, 3.85, 27.0], [2.04, 7.26, 49.2], [2.02, 5.94, 47.84], [4.89, 5.0, 46.89], [2.01, 4.6, 46.48], [4.89, 7.85, 45.44], [2.07, 6.84, 44.49], [4.89, 6.58, 44.03], [1.99, 5.59, 43.05], [4.98, 4.68, 42.12], [1.9, 4.35, 41.61], [4.87, 7.46, 40.75], [2.12, 6.46, 39.89], [4.76, 6.13, 39.38], [2.01, 5.14, 38.52], [4.98, 4.14, 37.67], [1.9, 7.92, 37.16], [4.87, 6.92, 36.3], [2.12, 5.92, 35.44], [4.76, 5.59, 34.93], [1.83, 4.86, 33.94], [5.42, 7.16, 32.77], [2.35, 7.88, 32.29], [5.21, 6.58, 31.0], [2.73, 6.72, 29.62], [5.02, 5.96, 29.06], [1.04, 3.9, 29.26], [4.33, 0.41, 26.91]], "relaxed_positions_A": [[3.78, 3.97, 6.8], [3.78, 0.14, 6.81], [3.01, 6.17, 7.46], [0.65, 2.06, 7.4], [5.64, 0.11, 7.75], [5.64, 4.0, 7.75], [5.31, 6.17, 7.84], [2.93, 2.06, 7.87], [1.69, 4.6, 8.81], [1.69, 7.74, 8.81], [4.66, 3.68, 9.6], [4.66, 0.43, 9.6], [0.12, 6.17, 10.29], [2.22, 2.06, 10.33], [2.84, 0.02, 10.63], [2.84, 4.09, 10.63], [3.46, 6.17, 10.8], [5.64, 2.06, 11.01], [1.12, 4.61, 11.83], [1.12, 7.73, 11.83], [3.98, 3.62, 12.44], [3.98, 0.5, 12.44], [2.77, 6.17, 13.3], [0.65, 2.06, 13.35], [0.0, 0.0, 13.62], [0.0, 4.11, 13.62], [5.07, 6.17, 13.89], [2.95, 2.06, 13.94], [1.74, 4.61, 14.8], [1.74, 7.73, 14.8], [4.6, 3.62, 15.41], [4.6, 0.5, 15.41], [0.09, 6.17, 16.27], [2.21, 2.06, 16.32], [2.86, 0.0, 16.59], [2.86, 4.11, 16.59], [3.52, 6.17, 16.86], [5.63, 2.06, 16.91], [1.12, 4.61, 17.77], [1.12, 7.73, 17.77], [3.98, 3.62, 18.38], [3.98, 0.5, 18.38], [2.77, 6.17, 19.25], [0.65, 2.06, 19.29], [0.0, 0.0, 19.56], [0.0, 4.11, 19.56], [5.07, 6.17, 19.83], [2.95, 2.06, 19.88], [1.74, 4.61, 20.74], [1.74, 7.73, 20.74], [4.54, 3.61, 21.28], [4.55, 0.49, 21.29], [0.08, 6.17, 22.21], [2.29, 2.05, 22.23], [2.87, 8.2, 22.62], [2.88, 4.14, 22.62], [3.48, 6.17, 22.56], [5.65, 2.06, 22.82], [0.95, 4.35, 23.42], [0.97, 7.95, 23.51], [4.1, 3.48, 24.27], [4.02, 0.65, 24.27], [3.3, 6.04, 27.09], [0.66, 2.02, 25.27], [5.74, 8.14, 25.38], [0.14, 4.19, 25.39], [5.13, 6.15, 25.55], [3.0, 2.13, 25.95], [1.99, 4.32, 26.29], [1.68, 8.05, 26.75], [1.69, 2.67, 48.62], [1.67, 1.35, 47.27], [4.53, 0.42, 46.31], [1.66, 0.02, 45.9], [4.53, 3.27, 44.87], [1.72, 2.26, 43.91], [4.54, 1.99, 43.45], [1.64, 1.01, 42.47], [4.62, 0.09, 41.54], [1.54, -0.24, 41.03], [4.51, 2.88, 40.17], [1.76, 1.88, 39.32], [4.41, 1.55, 38.81], [1.65, 0.55, 37.95], [4.62, -0.45, 37.09], [1.54, 3.33, 36.58], [4.51, 2.34, 35.72], [1.76, 1.34, 34.87], [4.41, 1.01, 34.36], [1.78, -0.04, 33.54], [4.25, 3.34, 32.57], [1.34, 2.68, 32.32], [4.09, 2.41, 30.93], [0.85, 0.89, 30.45], [3.93, 1.54, 29.23], [1.21, 0.39, 28.57], [4.52, 3.76, 27.06], [1.69, 6.79, 48.62], [1.67, 5.46, 47.27], [4.53, 4.53, 46.31], [1.66, 4.13, 45.9], [4.53, 7.38, 44.87], [1.72, 6.37, 43.91], [4.54, 6.11, 43.45], [1.64, 5.12, 42.47], [4.62, 4.21, 41.54], [1.54, 3.88, 41.03], [4.51, 6.99, 40.17], [1.76, 5.99, 39.32], [4.41, 5.66, 38.81], [1.65, 4.66, 37.95], [4.62, 3.66, 37.09], [1.54, 7.45, 36.58], [4.51, 6.45, 35.72], [1.76, 5.45, 34.87], [4.41, 5.12, 34.36], [1.54, 4.06, 33.6], [4.71, 7.26, 32.41], [1.85, 6.82, 32.22], [4.93, 6.67, 30.66], [2.61, 6.28, 29.14], [5.23, 6.12, 28.79], [1.2, 3.71, 29.35], [4.34, 0.26, 26.99]], "largest_force_eV_per_A": 0.064}, "notes_on_the_results": {"warnings": ["The slab of LaInO₃ carries a field, by which its levels are put 0.12 eV higher at the interface than in its middle. The values are less sure for that.", "The joined cell has next to no gap in r²SCAN, so the offsets depend on how the states there are filled.", "The joined cell has rearranged, moving an atom of La in LaInO₃ by 2.0 Å and an atom of F in KrF₂ by 3.7 Å, and another search could end elsewhere.", "The crystals have begun to react or mix, and the values include that. These atoms have lost at least half of their shortest bonds to their own crystal, and are bonded to the other: 1 La of LaInO₃ (from O to F), 1 Kr of KrF₂ (from F to O), 2 F of KrF₂ (from Kr to In) and 1 F of KrF₂ (from Kr to La).", "In the joined cell, through much of the slab of KrF₂, some distances between neighbours have changed by about 0.3 Å beyond any strain, so it may no longer have the structure that is named.", "KrF₂ relaxed to a volume 8% under that of the measured structure from which it started."]}, "run_times": ["structure search with the learned potential PET-MAD and D3 (124 atoms): 417 s on 16 vCPUs (AMD EPYC).", "r²SCAN+rVV10 potentials and edges of a bulk crystal in our DFT code, 2 runs (3 to 20 atoms): 4 to 13 s each on 16 vCPUs (AMD EPYC).", "HSE06 band edges of a bulk crystal in our DFT code (20 atoms): 16 s on 60 vCPUs (AMD EPYC).", "HSE06 band edges of a bulk crystal in our DFT code (3 atoms): 5 s on 16 vCPUs (AMD EPYC).", "r²SCAN+rVV10 relaxation of a slab in our DFT code, 4 runs (54 to 124 atoms): 47 to 999 s each on 16 vCPUs (AMD EPYC, Intel Xeon).", "r²SCAN+rVV10 single point of a slab in our DFT code, 3 runs (54 to 124 atoms): 41 to 146 s each on 16 vCPUs (AMD EPYC, Intel Xeon)."]}